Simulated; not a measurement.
{"subject": "Diffusion of one Zr adatom on Hf(0001)", "series": ["Adatoms on Hf(0001), in which the adatom changes", "Zr adatoms on metals' close-packed faces, in which the substrate's metal changes"], "substrate": "The cell has Hf₆₄ and one adatom, in 12.64 × 12.64 Å at 60°, and is 22.8 Å high. It was cut from the hcp crystal (a = 3.160 Å in PBEsol, and r²SCAN+rVV10's c/a of 1.577), with close-packed rows along x, and its lowest 32 atoms are held. The clean slab was relaxed in each semilocal method, also from one random shake, which found nothing lower by over 0.02 eV. No other reconstruction was tried, whatever the real face does.", "method": {"PBEsol": "Plane-wave PAW in the DFT code, with a cutoff of 420 eV (the middle of a smooth one), 3 × 3 k-points centred on Γ, Gaussian smearing of 0.15 eV extrapolated to zero, and a dipole correction. Spin is collinear, with a free moment. Each site and saddle is converged to 0.03 eV/Å on DFT's own forces, and each saddle's DFT curvature along its path is negative or nearly zero, unless a doubt says otherwise. Forces had an SCF tolerance of 1e-6 eV an atom, which is looser than the default. Each energy had the default, and the program's search for lower electronic states. In a magnetic slab that search keeps the order of the slab's moments.", "r²SCAN+rVV10": "Converged in the same way at its own lattice constant (+0.8%), with a cutoff of 450 eV. Its points began at PBEsol's, and it had no search of its own for other sites or paths.", "RPBE": "Converged in the same way at its own lattice constant (+2.3%), with a cutoff of 420 eV. PBEsol's points didn't give its barriers, so it had a search of its own, from those paths.", "search": "The learned potential PET-MAD-S v1.6.0, corrected to this case's 18 PBEsol points, proposed the structures. From 6 unlike places it found 1 site and traced 2 paths between sites, and 6 exchanges with one surface atom, of which DFT followed the lowest if it came within about 0.6 eV of the hops. Every energy here is DFT's, but which sites a saddle joins, and the stability of each point in other directions, rest on that corrected potential. An exchange that DFT didn't follow can still end far below the adatom's lowest site.", "left_out": "The energies have no zero-point or thermal part, and no spin–orbit coupling. The cell is neutral, and the surface has no defects but those named."}, "known_errors": ["Against 87 measured barriers on flat faces, mostly of metals, r²SCAN+rVV10's median error is 26% (0.08 eV), more often too high than too low, which misses our mark of 20%. Between cases that share an adatom or a substrate and differ by over 0.1 eV, it has the right order in 169 of 186 pairs, with a mean error of 47% of the mean difference. The measurements have errors too, and those of different laboratories sometimes differ severalfold. On the 67 that all three have, the median errors are 25% in r²SCAN+rVV10, 26% in PBEsol and 19% in RPBE.", "Against 26 measured adsorption energies of metal atoms, nearly all on metals, r²SCAN+rVV10's median error is 26% (0.53 eV; always guessing the measured median gives 15%), and it binds too strongly in 21. That misses our mark of 10%.", "A harder search from other starts, begun on another potential, was made for 24 random cases of this sort. It changed none of 31 barriers by over 0.03 eV, and 2 more had a value in only one of the searches. Rearranged structures are only met by chance, and it met one over 0.1 eV below the usual search's lowest in 1 of those cases. In one its lowest site was 1.6 eV (20%) higher.", "In 15 random cases on flat metals, two more layers with a finer k-mesh and more vacuum changed barriers by a mean of 0.01 eV (2% of their mean size) and at most 0.03 eV, and adsorption energies by a mean of 0.04 eV (1% or less of their mean size) and at most 0.14 eV. In 1 case the larger cell gave no barrier. In one more the two cells' lowest sites were unlike structures, 2.8 eV apart.", "In 11 random cases on flat metals, a wider cell changed barriers by a mean of 0.01 eV (3% of their mean size) and at most 0.07 eV, and adsorption energies by a mean of 0.04 eV (1% of their mean size) and at most 0.11 eV. In one more the two cells' lowest sites were unlike structures, 1.1 eV apart."], "meanings": "An adsorption energy is from the clean slab and the free atom, and is negative where the atom binds. A barrier for hopping is the highest saddle on the lowest route that was found from the adatom's lowest site to a copy of it, less that site's energy. A structure counts as rearranged, and not as a site, if an atom of the slab has left its place, or if the adatom lies over 2 Å below where it would touch the slab from above (by covalent radii).", "doubts": ["Some of these results are doubtful; see the notes after them."], "energies_eV": {"barrier for hopping, in the easiest direction": {"PBEsol": 0.042, "r²SCAN+rVV10": 0.024, "RPBE": 0.059}, "adsorption energy": {"PBEsol": -5.56, "r²SCAN+rVV10": -4.936, "RPBE": -4.541}}, "agreement_between_methods": ["The barrier for hopping spans 0.035 eV among these 3 methods, or 84% of their mean size.", "The adsorption energy spans 1.019 eV among these 3 methods, or 20% of their mean size.", "They agree on the sign of each energy that more than one of them gives."], "rates_per_second": {"about": "At 25, 100, 250 and 400 °C, for crossing one copy of that saddle from the site that its barrier counts from, by transition-state theory with no tunnelling or recrossing. Every method takes PBEsol's prefactors, which treat the adatom alone, on a held slab, as a quantum harmonic oscillator. The prefactors haven't been checked against measurements, and an error of 0.1 eV in a barrier changes a rate 49-fold at 25 °C and 5.6-fold at 400 °C.", "hopping, in the easiest direction": {"prefactor": "1.4e12, 1.4e12, 1.4e12, 1.4e12 (from vibrations of 1.4, 1.8 and 4.9 THz at the site, and 1.8 and 5.0 THz across the saddle)", "note": "The barrier is under 3 kT from 25 °C in PBEsol, r²SCAN+rVV10 and RPBE. The motion is then no longer by separate hops, and the rate is only a scale.", "PBEsol": "2.8e11, 3.9e11, 5.6e11, 6.9e11", "r²SCAN+rVV10": "5.6e11, 6.8e11, 8.4e11, 9.4e11", "RPBE": "1.4e11, 2.3e11, 3.9e11, 5.2e11", "fastest_over_slowest": "3.9, 3, 2.2, 1.8"}}, "routes_in_PBEsol": {"barrier for hopping, in the easiest direction": "Routes of this height span the whole plane. On the corrected potential one of them has 2 moves, of 1.6 and 1.6 Å, and advances by (-1.6, -2.7) Å."}, "sites_and_saddles_in_PBEsol": {"lowest site": {"place": "a bridge", "nearest_neighbours_A": "1 Hf at 2.76, 1 Hf at 2.78, 1 Hf at 3.29", "height_over_the_clean_slab's_outermost_atom_A": 2.13, "most_displaced_atom_of_the_slab": "Hf, by 0.17 Å", "adatom's_Hirshfeld_moment_muB": 0.42, "cell's_moment_muB": 0.75, "change_in_the_work_function_eV": -0.44, "atoms_around_the_adatom_A": "Zr 0.00 0.00 0.00; Hf -0.77 1.34 -2.29; Hf 0.81 -1.38 -2.27; Hf -2.22 -1.32 -2.04; Hf 2.29 1.29 -2.03; Hf 0.83 4.05 -2.08; Hf -3.94 1.36 -2.06; Hf 3.95 -1.36 -2.08"}, "saddle of the hop": {"energy_over_the_lowest_site_eV": 0.042, "place": "0.7 Å from an hcp hollow (above an atom of the second layer)", "nearest_neighbours_A": "1 Hf at 2.65, 2 Hf at 3.02", "height_over_the_clean_slab's_outermost_atom_A": 2.14, "most_displaced_atom_of_the_slab": "Hf, by 0.25 Å", "adatom's_Hirshfeld_moment_muB": 0.28, "cell's_moment_muB": 0.46, "change_in_the_work_function_eV": -0.46, "adatom's_rough_share_of_the_motion_along_the_path": 0.87, "atoms_around_the_adatom_A": "Zr 0.00 0.00 0.00; Hf 0.00 1.14 -2.39; Hf 1.51 -1.52 -2.14; Hf -1.51 -1.52 -2.14; Hf 3.09 1.15 -2.03; Hf -3.09 1.15 -2.03"}}, "in_the_other_searches": {"RPBE": {"lowest site": {"place": "a bridge", "nearest_neighbours_A": "1 Hf at 2.83, 1 Hf at 2.84, 1 Hf at 3.33", "size_of_the_adatom's_moment_muB": 0.75}, "saddle of the easiest hop": {"place": "0.7 Å from an fcc hollow (above no atom of the second layer)", "nearest_neighbours_A": "1 Hf at 2.70, 2 Hf at 3.11", "size_of_the_adatom's_moment_muB": 0.83}}}, "clean_surface": {"work_function_eV": {"PBEsol": 4.44, "r²SCAN+rVV10": 4.34, "RPBE": 4.19}, "top_layer's_d_band_centre_from_the_Fermi_level_eV": {"PBEsol": {"Hf": 1.63}}, "largest_Hirshfeld_moment_of_an_atom_muB": {"PBEsol": 0.0, "r²SCAN+rVV10": 0.88, "RPBE": 0.59}}, "free_atom": {"moment_muB": {"PBEsol": 4.0, "r²SCAN+rVV10": 4.0, "RPBE": 2.0}, "note": "Each is that method's lowest state, while the real atom has 2 unpaired electrons (by ASE's table)."}, "notes_on_the_results": {"doubts": ["The clean slab is magnetic in r²SCAN+rVV10 (up to 0.88 μB on an atom) and RPBE (up to 0.59 μB on an atom), but not in PBEsol. That magnetism may be an error of the functional, which its values then carry."]}, "run_times": ["r²SCAN+rVV10 relaxation of a bulk metal in the DFT code (2 atoms): 16 s on 8 vCPUs (AMD EPYC).", "r²SCAN+rVV10 relaxation of a clean slab (64 atoms): 4,021 s on 16 vCPUs (AMD EPYC).", "PBEsol relaxation of a bulk metal in the DFT code (2 atoms): 10 s on 8 vCPUs (AMD EPYC).", "PBEsol relaxation of a clean slab, 2 runs (64 atoms): 178 to 655 s each on 16 vCPUs (AMD EPYC).", "search for sites and paths on the learned potential PET-MAD-S v1.6.0 (65 atoms): 161 s on 8 vCPUs (Intel Xeon).", "PBEsol single points that steer the search in the DFT code, 5 runs (65 atoms): 14 to 31 s each on one H100.", "search for sites and paths on the learned potential PET-MAD-S v1.6.0, corrected to the DFT points so far, 5 runs (65 atoms): 58 to 378 s each on 8 vCPUs (AMD EPYC, Intel Xeon).", "PBEsol points that settle a minimum, and its search for lower states, in the DFT code (65 atoms): 64 s on one H100.", "PBEsol points that settle a saddle, and its search for lower states, in the DFT code, 2 runs (65 atoms): 61 to 66 s each on one H100.", "PBEsol single point of a clean slab, with the search for lower states, in the DFT code (64 atoms): 679 s on 16 vCPUs (AMD EPYC).", "PBEsol states of a free atom in the DFT code (1 atoms): 100 s on 8 vCPUs (AMD EPYC).", "PBEsol single points for the adatom's vibrations in the DFT code, 2 runs (65 atoms): 54 to 65 s each on one H100.", "r²SCAN+rVV10 single point of a clean slab, with the search for lower states, in the DFT code (64 atoms): 1,339 s on 16 vCPUs (AMD EPYC).", "r²SCAN+rVV10 states of a free atom in the DFT code (1 atoms): 291 s on 8 vCPUs (AMD EPYC).", "r²SCAN+rVV10 points that settle a minimum, and its search for lower states, in the DFT code (65 atoms): 105 s on one H100.", "r²SCAN+rVV10 points that settle a saddle, and its search for lower states, in the DFT code, 2 runs (65 atoms): 133 to 144 s each on one H100.", "RPBE relaxation of a bulk metal in the DFT code (2 atoms): 22 s on 8 vCPUs (AMD EPYC).", "RPBE relaxation of a clean slab, 2 runs (64 atoms): 407 to 859 s each on 16 vCPUs (AMD EPYC).", "RPBE single point of a clean slab, with the search for lower states, in the DFT code (64 atoms): 857 s on 16 vCPUs (AMD EPYC).", "RPBE states of a free atom in the DFT code (1 atoms): 22 s on 8 vCPUs (AMD EPYC).", "RPBE points that settle a minimum, and its search for lower states, in the DFT code (65 atoms): 102 s on one H100.", "RPBE points that settle a saddle, and its search for lower states, in the DFT code, 2 runs (65 atoms): 109 to 143 s each on one H100.", "RPBE single points that steer the search in the DFT code (65 atoms): 36 s on one H100."]}